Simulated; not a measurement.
{"formula": "RbCeON", "space_group": "R3m", "property": "effective masses", "method": {"name": "r²SCAN without spin–orbit coupling or phonons, as the bare bands' conductivity masses, averaged over each edge's carriers at 300 K", "program": "The DFT code and BoltzTraP2 26.3.1"}, "notes": ["A carrier's mass is the harmonic mean over directions.", "The distance to the next band is the least at one k-point, among the states within 0.1 eV of the edge.", "Values are capped at 50 mₑ. A heavier mass is only rough, and the interpolation's noise can make it far too light.", "Coordinates of k are in the reciprocal axes of the conventional cell.", "The remaining notes are on the crystal's structure and ground state.", "The gap in r²SCAN is typically 20 to 30% too narrow, by our tests."], "caution": "Some of these results are doubtful; see the notes after them.", "structure": {"cell": {"a": 3.604, "c": 20.038}, "sites": [["Rb", "3a", 0, 0, 0], ["Ce", "3a", 0, 0, 0.1701], ["O", "3a", 0, 0, 0.7773], ["N", "3a", 0, 0, 0.5547]], "relaxed_in": "r²SCAN", "starting_structure": "a calculated one from the Alexandria database"}, "values": {"electron_mass_mₑ": 14, "electron_masses_by_direction_mₑ": {"in the ab plane": 9.4, "along c": "over 50"}, "electron_density_of_states_mass_mₑ": 14, "effective_density_of_conduction_states_at_300_K_per_cm3": 1.3e+21, "conduction_bottom_at": "Γ", "distance_to_the_next_conduction_band_eV": 0.2, "hole_mass_mₑ": 3.7, "hole_masses_by_direction_mₑ": {"in the ab plane": 2.6, "along c": 25}, "hole_density_of_states_mass_mₑ": 13, "effective_density_of_valence_states_at_300_K_per_cm3": 1.2e+21, "valence_top_at": "zone-boundary point k = (0, 0.5, 1)", "distance_to_the_next_valence_band_eV": 0.12}, "ground_state": {"method": "r²SCAN", "program": "dft", "energy_above_hull_meV_per_atom": 14, "magnetic_order": "none"}, "notes_on_the_results": {"notes": ["Electrons, whose edge lies at Γ: 9.37 mₑ in the ab plane and 1700 along c, with a harmonic mean of 14.0. Their density-of-states mass, with all bands and valleys, is 14.1 mₑ. At the edge's own wavevector, the next band lies 0.34 eV higher. Among the states within 0.1 eV of the edge, that vertical distance falls to about 0.20 eV.", "The gap of these bands, 1.78 eV, is well under HSE06's with spin–orbit coupling, 3.06, so their edges may be other states than the real ones, or have other shapes.", "The conduction band may be cerium's 4f, which r²SCAN misplaces."], "on_the_method": {"known_error": "We have no test on bands as narrow as its electrons' and holes', whose masses depend strongly on the functional, and whose real carriers often hop as small polarons."}}, "run_times": {"this_property": ["r²SCAN single point with band energies, 5 runs (4 atoms, 196 k-points): from 11 s (bands at 80 k-points) to 22 s (bands at 320 k-points) on 4 vCPUs (Intel Xeon), summing to 92 s.", "BoltzTraP2, band interpolation and Boltzmann transport (4 atoms, 7 bands, 591 irreducible k-points): 15 s on 4 vCPUs (AMD EPYC).", "Together these used 7.1 vCPU-minutes."]}}